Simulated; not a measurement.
{"material": "amorphous SiO₂/largely crystalline HfO₂ with an oxide layer of Po, at 3.6×10¹⁴ cations/cm²", "family": "thinner and thicker dipole layers between amorphous silica and largely crystalline hafnia", "design": {"dopant": "Po", "codopant": null, "share": 50, "cations": 4}, "added_cations_1e14_per_cm2": {"Po": 3.63}, "method": "Learned potentials made this structure. NEP89 quenched the two films, and PET-MAD relaxed them, and then, with every mass set to 25 u, melted the middle of the stack at 5000 K, held it at 3200 K for 4.5 ps, cooled it to 1400 K in 9 ps and then to 100 K, and relaxed it. r²SCAN at 500 eV (PAW, Γ point, dipole correction) then relaxed it for up to 12 steps, towards 0.12 eV/Å. Atoms tagged 0 stayed where the potentials put them, and those tagged 2 moved as one body. The undoped stacks' and crystalline oxides' values were calculated beforehand in the DFT code, with the same PAW files. A threshold shift is the vacuum step of a blank, which is the same stack with a layer of HfO₂, less this stack's. The blank's layer has as many cations as this one. What HSE06 adds to the blank is taken from a blank with eight. No cell was tested for whether bonds still join the silica to the hafnia.", "check_against_measurements": "At this dose the method failed its check. With La, Al and Y, mean shifts from the blank were 0.165 V off, where predicting no shift gives 0.166, though the three came out in the measured order. From the stack with no layer, which wasn't the check's zero, they were 0.05 V off. The measured values were interpolated or scaled from other doses, and the other elements and quantities are unchecked at this one. No measured shift was compared for Po.", "limits": "There is no silicon channel, gate metal or fixed charge, and the layer was put at the interface by hand. The potentials have no explicit long-range electrostatics. PET-MAD's energies favour large dipoles more than r²SCAN's do, so it probably exaggerates differences between layers. The slab's free faces can set its gap. The melt's height is fixed by an assumed volume for each oxide, which the added thickness mostly repeats.", "note": "This is one small glass. Its step scatters from glass to glass by 0.6 to 1.2 V, depending on the layer, so only the mean of many is a prediction. A state's shares are as the DFT code divides it among the atoms, and another division would give other shares.", "zero_of_the_shifts": "The blank only adds HfO₂ to HfO₂, which should shift nothing, yet its vacuum step lies 0.21 ± 0.05 V from that of the stack with no layer, for an unknown cause. So the zero of these shifts is unsure by about that much, and those from the blank were mostly more negative than the measured ones.", "threshold_shift_of_all_cells_V": {"mean": -0.795, "standard_error": 0.072, "cells": 125, "mean_from_the_stack_with_no_layer": -0.567}, "r2SCAN": {"vacuum_step_hafnia_less_silica_eV": -0.902, "slab_gap_eV": 2.46, "highest_filled_state_shares": {"O": 0.95, "Si": 0.0, "Hf": 0.05, "Po": 0.0}, "lowest_empty_state_shares": {"O": 0.46, "Si": 0.03, "Hf": 0.01, "Po": 0.5}, "threshold_shift_V": -0.973, "largest_force_left_eV_per_angstrom": 0.099, "dopants": {"Po": {"effective_coordination_number": 3.76, "oxygen_bond_angstrom": 2.092, "share_of_its_oxygens_on_Si": 0.67, "share_of_its_oxygens_on_Hf": 0.4}}, "Si_O_Si_bridges": 37, "oxygens_on_one_Si": 22, "O_O_bonds": 0}, "structure_from_the_learned_potentials": {"cell_angstrom": [10.5, 10.5, 28.0], "elements": "O Si Si Si O O O Si O O O Si Si O Si O Si Si Si O Si O O Si O O O Si Si O O O O O Si O O Si O O Si O O O O Si O O Si O O O O Si O Si O O O Si Si O O Si O O O O O O O O Hf O O Hf O O O O Hf O O Hf Hf O Hf O O O Hf O Hf O O O O O Hf O Hf O O O Hf O O Hf O O Hf Hf O O Hf O O O O Hf Hf O O O O Hf O Hf O O Hf O O O Hf O O O Hf O Hf O O Hf O Po Po Po O O O O Po O O O", "tags": "111000111110010001101110010110011100010110000011001010110000011100100001212122111212211222111112212121112212111121222211221111222212112222221121111111111111", "positions_angstrom": [[6.845, 8.579, 13.069], [4.479, 3.164, 11.481], [6.4, 7.38, 9.309], [1.159, 3.825, 6.109], [6.919, 7.622, 6.125], [6.469, 1.469, 6.346], [10.116, 4.325, 10.112], [9.056, 3.767, 11.263], [9.844, 9.0, 15.038], [5.397, 8.394, 10.009], [1.185, 8.336, 12.967], [8.874, 3.632, 6.435], [10.361, 4.846, 8.61], [10.422, 6.086, 12.619], [3.841, 4.795, 5.913], [1.033, 4.197, 7.696], [7.846, 0.888, 7.024], [8.199, 1.134, 10.096], [4.061, 9.238, 10.218], [4.77, 3.497, 5.514], [5.549, 3.535, 14.071], [10.067, 3.114, 12.363], [1.586, 9.008, 18.712], [8.081, 8.376, 7.009], [1.217, 0.791, 8.346], [8.133, 4.822, 12.065], [1.856, 8.238, 7.527], [2.692, 7.648, 12.405], [0.477, 10.484, 9.52], [8.982, 2.022, 6.728], [10.392, 9.069, 8.978], [5.58, 2.023, 11.342], [7.034, 6.503, 10.498], [5.647, 4.778, 15.07], [2.26, 1.358, 7.243], [3.602, 4.779, 7.512], [3.718, 9.927, 8.736], [0.843, 2.1, 16.088], [2.317, 4.683, 5.321], [9.787, 0.803, 10.213], [5.522, 1.977, 17.902], [7.567, 8.204, 8.568], [1.594, 2.268, 6.094], [10.159, 4.002, 5.483], [4.715, 6.122, 5.591], [6.066, 3.047, 6.397], [3.043, 2.645, 12.204], [4.396, 10.31, 11.335], [0.318, 7.854, 8.002], [0.245, 6.421, 8.776], [7.51, 0.108, 11.147], [8.157, 9.908, 6.467], [3.949, 1.58, 17.833], [4.162, 3.597, 8.454], [2.636, 0.346, 13.401], [2.98, 1.934, 13.702], [7.372, 3.883, 5.873], [3.384, 2.216, 8.055], [7.768, 0.681, 8.609], [3.17, 9.232, 7.36], [5.41, 7.195, 6.601], [4.098, 3.858, 10.058], [5.065, 6.587, 17.844], [3.646, 8.138, 15.219], [5.585, 6.609, 8.116], [2.811, 0.039, 6.467], [2.988, 8.187, 10.902], [9.612, 7.793, 6.881], [8.996, 4.578, 7.757], [4.389, 8.449, 6.669], [5.712, 3.369, 7.969], [2.616, 6.066, 12.421], [4.23, 0.057, 22.251], [8.11, 2.691, 10.483], [5.702, 0.058, 20.866], [2.793, 0.079, 18.555], [2.937, 8.815, 22.623], [8.222, 7.057, 20.671], [4.388, 2.342, 14.349], [2.545, 9.134, 15.898], [0.708, 9.083, 16.873], [8.226, 3.558, 20.673], [0.547, 7.141, 16.399], [4.23, 3.558, 22.253], [6.814, 5.311, 21.157], [8.374, 6.936, 14.189], [1.872, 5.502, 16.732], [5.697, 7.059, 20.864], [0.131, 1.808, 22.674], [0.13, 8.809, 22.676], [7.748, 8.887, 15.026], [0.768, 5.204, 14.893], [8.667, 3.859, 18.507], [6.618, 1.407, 18.963], [1.21, 0.658, 16.798], [2.977, 0.059, 20.665], [5.378, 8.807, 22.679], [7.217, 5.378, 18.958], [9.482, 3.558, 22.254], [5.19, 3.499, 18.455], [1.564, 5.312, 21.152], [1.823, 1.823, 19.149], [7.104, 8.78, 19.064], [6.938, 2.729, 13.984], [1.567, 1.81, 21.15], [0.446, 7.061, 20.861], [4.436, 9.547, 18.432], [6.817, 1.808, 21.159], [7.692, 10.316, 16.655], [9.728, 5.504, 18.241], [10.346, 7.048, 14.393], [7.82, 1.776, 15.53], [5.702, 3.559, 20.867], [1.297, 3.368, 17.002], [1.566, 8.81, 21.149], [0.451, 0.06, 20.86], [0.128, 5.31, 22.676], [5.375, 5.309, 22.679], [7.577, 7.525, 16.774], [2.945, 3.428, 18.53], [9.48, 7.059, 22.253], [8.228, 0.052, 20.673], [7.778, 0.23, 14.185], [9.562, 8.942, 18.188], [9.196, 1.862, 18.41], [8.352, 0.095, 18.539], [2.975, 3.56, 20.669], [9.485, 0.056, 22.253], [8.188, 5.311, 22.627], [8.191, 1.81, 22.628], [8.55, 7.094, 18.499], [2.935, 5.314, 22.623], [3.616, 4.439, 16.853], [7.605, 3.787, 16.874], [6.815, 8.809, 21.157], [2.97, 7.068, 20.667], [0.449, 3.561, 20.861], [2.938, 1.811, 22.622], [4.227, 7.06, 22.252], [5.378, 1.808, 22.679], [5.698, 8.359, 17.601], [9.813, 2.068, 15.598], [8.188, 8.808, 22.629], [5.699, 4.904, 17.091], [5.205, 8.567, 15.618], [6.046, 0.281, 12.514], [1.145, 4.543, 12.933], [6.924, 6.414, 12.593], [1.714, 2.366, 14.623], [3.694, 8.2, 13.557], [1.464, 10.319, 10.84], [5.089, 4.201, 12.608], [0.767, 10.368, 12.765], [3.152, 6.679, 15.691], [1.959, 5.183, 18.807], [6.025, 1.834, 16.414]]}, "structure_after_r2SCAN": {"cell_angstrom": [10.5, 10.5, 28.0], "elements": "O Si Si Si O O O Si O O O Si Si O Si O Si Si Si O Si O O Si O O O Si Si O O O O O Si O O Si O O Si O O O O Si O O Si O O O O Si O Si O O O Si Si O O Si O O O O O O O O Hf O O Hf O O O O Hf O O Hf Hf O Hf O O O Hf O Hf O O O O O Hf O Hf O O O Hf O O Hf O O Hf Hf O O Hf O O O O Hf Hf O O O O Hf O Hf O O Hf O O O Hf O O O Hf O Hf O O Hf O Po Po Po O O O O Po O O O", "tags": "111000111110010001101110010110011100010110000011001010110000011100100001212122111212211222111112212121112212111121222211221111222212112222221121111111111111", "positions_angstrom": [[6.851, 8.541, 12.906], [4.52, 3.081, 11.336], [6.403, 7.378, 9.299], [1.159, 3.825, 6.109], [6.919, 7.622, 6.125], [6.469, 1.469, 6.346], [10.142, 4.283, 10.101], [9.062, 3.73, 11.256], [10.008, 8.969, 14.67], [5.448, 8.424, 10.012], [1.282, 8.27, 12.828], [8.874, 3.632, 6.435], [10.361, 4.846, 8.61], [10.511, 6.027, 12.312], [3.841, 4.795, 5.913], [1.033, 4.197, 7.696], [7.846, 0.888, 7.024], [8.224, 1.122, 10.077], [4.085, 9.238, 10.186], [4.77, 3.497, 5.514], [5.643, 3.438, 13.852], [10.089, 3.075, 12.33], [1.734, 8.968, 18.369], [8.081, 8.376, 7.009], [1.217, 0.791, 8.346], [8.136, 4.792, 12.039], [1.856, 8.238, 7.527], [2.766, 7.597, 12.221], [0.488, 10.479, 9.521], [8.982, 2.022, 6.728], [10.392, 9.069, 8.978], [5.592, 1.937, 11.131], [7.0, 6.442, 10.46], [5.867, 4.727, 14.777], [2.26, 1.358, 7.243], [3.602, 4.779, 7.512], [3.718, 9.927, 8.736], [0.937, 2.093, 15.798], [2.317, 4.683, 5.321], [9.814, 0.838, 10.183], [5.649, 1.914, 17.55], [7.567, 8.204, 8.568], [1.594, 2.268, 6.094], [10.159, 4.002, 5.483], [4.715, 6.122, 5.591], [6.066, 3.047, 6.397], [3.087, 2.532, 12.011], [4.371, 10.257, 11.361], [0.318, 7.854, 8.002], [0.245, 6.421, 8.776], [7.548, 0.043, 11.068], [8.157, 9.908, 6.467], [4.077, 1.532, 17.45], [4.162, 3.597, 8.454], [2.629, 0.284, 13.359], [3.038, 1.869, 13.513], [7.372, 3.883, 5.873], [3.384, 2.216, 8.055], [7.768, 0.681, 8.609], [3.17, 9.232, 7.36], [5.41, 7.195, 6.601], [4.068, 3.907, 10.021], [5.158, 6.525, 17.536], [3.805, 8.12, 14.945], [5.585, 6.609, 8.116], [2.811, 0.039, 6.467], [2.986, 8.142, 10.715], [9.612, 7.793, 6.881], [8.996, 4.578, 7.757], [4.389, 8.449, 6.669], [5.712, 3.369, 7.969], [2.727, 6.019, 12.26], [4.381, 0.021, 21.882], [8.104, 2.674, 10.475], [5.853, 0.022, 20.497], [2.959, 0.031, 18.215], [3.088, 8.779, 22.254], [8.373, 7.021, 20.303], [4.461, 2.272, 14.135], [2.732, 9.111, 15.668], [0.87, 9.032, 16.557], [8.376, 3.522, 20.304], [0.698, 7.099, 16.05], [4.381, 3.522, 21.885], [6.965, 5.275, 20.789], [8.472, 6.912, 13.911], [2.043, 5.454, 16.385], [5.848, 7.023, 20.495], [0.282, 1.772, 22.305], [0.281, 8.773, 22.308], [7.872, 8.864, 14.738], [0.907, 5.117, 14.559], [8.828, 3.812, 18.158], [6.776, 1.361, 18.585], [1.292, 0.616, 16.414], [3.127, 0.023, 20.297], [5.529, 8.771, 22.31], [7.353, 5.33, 18.557], [9.633, 3.522, 21.886], [5.333, 3.431, 18.117], [1.714, 5.276, 20.783], [1.971, 1.772, 18.777], [7.265, 8.74, 18.703], [6.992, 2.583, 13.653], [1.718, 1.774, 20.782], [0.597, 7.025, 20.492], [4.618, 9.534, 18.124], [6.968, 1.772, 20.79], [7.866, 10.323, 16.316], [9.87, 5.465, 17.89], [10.455, 6.954, 14.085], [7.961, 1.743, 15.242], [5.853, 3.523, 20.498], [1.4, 3.341, 16.717], [1.717, 8.774, 20.781], [0.602, 0.024, 20.492], [0.279, 5.274, 22.308], [5.526, 5.273, 22.311], [7.696, 7.499, 16.447], [3.082, 3.377, 18.186], [9.631, 7.023, 21.885], [8.379, 0.016, 20.305], [7.944, 0.192, 13.865], [9.712, 8.896, 17.837], [9.363, 1.82, 18.036], [8.522, 0.059, 18.207], [3.125, 3.524, 20.301], [9.636, 0.02, 21.884], [8.339, 5.275, 22.259], [8.342, 1.774, 22.26], [8.711, 7.063, 18.166], [3.085, 5.278, 22.254], [3.766, 4.368, 16.48], [7.773, 3.699, 16.519], [6.966, 8.773, 20.788], [3.121, 7.032, 20.299], [0.6, 3.525, 20.493], [3.089, 1.775, 22.254], [4.378, 7.024, 21.883], [5.529, 1.772, 22.311], [5.821, 8.285, 17.319], [9.934, 2.061, 15.253], [8.339, 8.772, 22.261], [5.856, 4.86, 16.811], [5.36, 8.555, 15.338], [6.109, 0.249, 12.417], [1.228, 4.481, 12.614], [6.907, 6.343, 12.517], [1.791, 2.433, 14.358], [3.825, 8.193, 13.293], [1.445, 10.283, 10.846], [5.132, 4.131, 12.435], [0.781, 10.284, 12.761], [3.315, 6.648, 15.353], [2.13, 5.156, 18.432], [6.141, 1.792, 16.056]]}, "run_times": ["melt and quench of 2 cells with the learned potential PET-MAD, 64 runs (156 atoms): 1,996 to 5,693 s each on 4 vCPUs (AMD EPYC, Intel Xeon).", "r²SCAN relaxation, 128 runs (156 atoms): 351 to 2,498 s each on 16 vCPUs (AMD EPYC, Intel Xeon).", "HSE06 single point, 4 runs (156 atoms): 860 to 1,402 s each on 16 vCPUs (AMD EPYC, Intel Xeon)."]}